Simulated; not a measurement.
{"property": "formation energy and charge levels of a defect in a 2D semiconductor or insulator", "host": "monolayer MoTe₂ (2H)", "formula": "MoTe2", "defect": "Zn on a site of Mo beside a vacancy on a site of Te", "symbol": "Zn_Mo–v_Te", "series": ["Atoms on a site of Mo, beside a vacancy on a site of Te, in monolayer MoTe₂, with what is put in changing", "Monolayers with Zn on the site of a cation beside a vacancy on the site of an anion, with the host changing"], "method": "Plane-wave PAW DFT in our DFT code, on a free-standing monolayer that repeats only in its plane, with no symmetry and no vibrations. r²SCAN+rVV10 made 128 rough relaxations in a cell of 36 sites at one k-point, from different sites, remade bonds, random moves and net spins, and from the lowest neutral shapes among 120 relaxations in a learned potential. The search had no starts from the learned potential PET-MAD. In 3,051 other cases its starts gave a neutral form over 0.1 eV (4% of a typical gap) below the other first starts' in 1.0%, and such a form of another defect in 2.4%. That test covered only neutral states. r²SCAN+rVV10 relaxed the lowest few at each charge in the main cell of 108 sites at Γ, and HSE06, which has no dispersion here, relaxed the lowest few of those, and each charge's shape at the next. r²SCAN+rVV10 also tried HSE06's lowest. rev-vdW-DF2 relaxed only r²SCAN+rVV10's lowest, or failing that HSE06's. Each of these three functionals has its own lattice, which is held. Forces were brought under 0.025 eV/Å. The charges from −2 to +2 were tried. The screened hybrid is a single point on HSE06's structure. It is r²SCAN with a share of exact exchange that follows the sheet's calculated screening, from 5% at short range to 100% at long range. Spin–orbit coupling is only in the values that name it, which are single points with any moment along the normal. Each listed charge's lowest state in the main cell was tested by our DFT code's search for lower electronic states. A charged cell is corrected to a lone defect by our own form of the dielectric-slab correction (after Komsa and others, Phys. Rev. X 4, 031044), with r²SCAN+rVV10's static polarisabilities and the far atoms' potentials.", "lab_check_and_known_error": "This kind missed its lab check for levels, sites and ionisation energies, and passed it for the type of doping. The levels were measured by tunnelling in Mo and W dichalcogenides on substrates, while these sheets are free, and are themselves uncertain by 0.1 to 0.35 eV. With spin–orbit shifts added, HSE06's one-electron levels missed 21 measured depths by 0.30 eV on average (14% of the gap, against a mark of 10%), mostly by being shallower, and ordered 87% of clearly different pairs rightly. Its charge transition levels missed 12 by 0.29 eV (15%), the screened hybrid's by 0.27 (14%), and both ordered only 55% rightly. HSE06 had the measured type of doping in 24 of 26 cases, and the site, shape or spin in 10 of 14, some of them measured on thicker crystals, and two hosts' ionisation energies missed by 3% on average. Before doubtful measurements were set aside those were 25 of 29, 10 of 15 and, for three hosts, 6%. No formation energy was checked against a measurement. In r²SCAN+rVV10, and mostly in Mo and W dichalcogenides, a cell about twice as large moved formation energies and levels by 0.02 eV on average (under 1% of the mean energy or gap), though a shallow carrier's can move by 0.2. In that functional VASP repeated 49 formation energies to 0.02 eV on average (0.7% of their mean size), and 99 levels to under 0.01 eV (0.3% of the gap). In 59 cases from across this kind, a search with three times the starts found an HSE06 state that was over 0.1 eV lower (4% of a typical gap) at 10 of 195 charges, by up to 0.85 eV, though at none in a Mo or W dichalcogenide.", "definitions": "A defect counts as named while its guests stay near their sites and no other atom leaves its own by most of a bond. Other defects of the same atoms, such as swaps, weren't searched in full. Charge transition levels are thermodynamic, between the lowest shapes and spins found at each charge, and include the weakly screened energy of charging a sheet in vacuum. Of the band gaps, only the screened hybrid's and G₀W₀'s have that energy too, so a level just beyond another method's edge (a negative depth) can be inside a free sheet's gap. The screened hybrid's depths can be a few tenths of an eV too large, as its gap is mostly wider than G₀W₀'s and lacks spin–orbit coupling. A substrate or a dielectric would narrow the gap, and make donors and acceptors shallower. A carrier spreads over the cell if its mean weight on the outer half of the atoms is over 60% of that on all. A charge that is only such a carrier isn't counted, and a method that doesn't hold a charge has no value for its levels. A defect that is positive at mid-gap acts as a donor, and one that is negative as an acceptor, while a neutral one may still be a deep trap. There two charges are given where a level lies within 0.1 eV, and a neutral defect's spread carrier counts as given up. The screening length is 2π times the in-plane polarisability. One-electron levels are Kohn–Sham eigenvalues above that method's valence band, aligned by the far atoms with no charge correction. They're among the ten bands on either side of the last filled one, less those that spread over the cell. Without spin or spin–orbit coupling each holds two electrons. HSE06's solid reservoirs have r²SCAN+rVV10's cells, which are scaled to its own minimum unless they hold layers, chains or molecules. In a limit that is rich in one of the host's elements, the monolayer sets the other's, and no further compound is considered. A method in which the monolayer is unstable against its elements has no such limits. Heights count from the bent sheet, and nearest atoms are in Å from the defect's middle, with z along the normal. Moments are Hirshfeld's. A small v is a vacancy.", "notes": ["Zn_Mo–v_Te(+2) has another spin within 0.05 eV in HSE06, so its spin is undecided.", "Zn_Mo–v_Te(+1) has opposed moments in HSE06, which favours them, so it may be a broken-symmetry stand-in for the true spin state. Its largest moment is 0.5 μB there, and 0.5 in r²SCAN+rVV10.", "Zn_Mo–v_Te(0) has another spin within 0.05 eV in HSE06, so its spin is undecided.", "Zn_Mo–v_Te(-1) is counted, in r²SCAN+rVV10 and the runs that start from it, with a net spin of 3 μB and another shape. There: One Te lies 1.79 Å inwards and 0.22 Å sideways from a site of Te, with 2 Mo at 2.58 Å and 1 Zn at 2.74 Å. One Zn lies 0.92 Å sideways from a site of Mo, with 5 Te at 2.69 (×4) and 2.74 Å and 2 Mo at 2.83 Å. A site of Te is empty, and around it Mo–Mo is 4.14 Å, against 3.54 Å in the perfect sheet. Of the host's atoms, these have drawn together: Mo–Mo from 3.54 to 3.15 Å and Mo–Mo from 3.54 to 3.16 Å.", "Zn_Mo–v_Te(-1) has another spin within 0.05 eV in HSE06, so its spin is undecided.", "Zn_Mo–v_Te(-1) has opposed moments in HSE06, which favours them, so it may be a broken-symmetry stand-in for the true spin state. Its largest moment is 0.8 μB there, and 1.2 in r²SCAN+rVV10.", "Zn_Mo–v_Te(-2) has another spin within 0.05 eV in HSE06, so its spin is undecided.", "Zn_Mo–v_Te(-2) has opposed moments in HSE06, which favours them, so it may be a broken-symmetry stand-in for the true spin state. Its largest moment is 1.4 μB there, and 1.2 in r²SCAN+rVV10.", "In HSE06 the charge -2 is stable over less than 0.15 eV, which is within the method's error."], "host_values": {"lattice_constants_Å": {"HSE06": [3.512], "r²SCAN+rVV10": [3.54], "rev-vdW-DF2": [3.538]}, "bonds_in_HSE06_Å": {"Mo–Te": [2.7]}, "band_gap_eV": {"HSE06": 1.57, "screened hybrid": 1.9, "r²SCAN+rVV10": 1.17, "rev-vdW-DF2": 1.11, "r²SCAN+rVV10 with spin–orbit coupling": 1.04, "G₀W₀ from r²SCAN, on HSE06's structure": 1.67}, "valence_band_from_the_vacuum_eV": {"HSE06": -5.22, "screened hybrid": -5.4, "r²SCAN+rVV10": -5.08, "rev-vdW-DF2": -5.08, "r²SCAN+rVV10 with spin–orbit coupling": -4.95}, "static_screening_length_in_r²SCAN+rVV10_Å": 67.6, "carriers_trapped_by_the_perfect_sheet": {"about": "In the same cells and methods, the sheet with no defect was searched for a pair of holes or of electrons that traps itself, from joined atoms and broken bonds, and in HSE06 for a single carrier, from a few distortions. A positive depth means that they are lower trapped than in the band, and a negative one that the state is metastable. No barrier to trapping was calculated, and none of this was checked against a measurement.", "states": [{"carriers": "an electron", "structure_in_HSE06": "No bond is made or broken. The largest moment is 0.78 μB, on Mo.", "transition": "(0/-1)", "below_the_conduction_band_eV": {"HSE06": -0.06, "screened hybrid": 0.02}}, {"carriers": "two electrons", "structure_in_HSE06": "No bond is made or broken. The largest moment is 0.80 μB, on Mo.", "transition": "(0/-2)", "below_the_conduction_band_eV": {"HSE06": -0.33, "screened hybrid": -0.24}}]}, "formation_energy_eV_per_formula_unit": {"HSE06": -1.0, "r²SCAN+rVV10": -0.66, "rev-vdW-DF2": -0.53}}, "formation_energy_when_neutral_eV": {"from hcp Zn, bcc Mo and solid Te (P3_121)": {"HSE06": 4.14, "r²SCAN+rVV10": 4.02, "rev-vdW-DF2": 4.0}, "on the two limits": "They are lower bounds, since a guest's own compounds with the host's elements may form first, which can raise them by several eV.", "Mo-rich, with Zn from hcp Zn": {"HSE06": 3.64, "r²SCAN+rVV10": 3.69, "rev-vdW-DF2": 3.73}, "Te-rich, with Zn from hcp Zn": {"HSE06": 3.14, "r²SCAN+rVV10": 3.36, "rev-vdW-DF2": 3.47}}, "energy_to_part_it_into_its_two_neutral_defects_eV": {"HSE06": 1.83, "r²SCAN+rVV10": 1.74, "rev-vdW-DF2": 1.69}, "charge_with_the_Fermi_level_at_mid_gap": {"HSE06": "0 or -1", "screened hybrid": "0", "r²SCAN+rVV10": "0 or -1", "rev-vdW-DF2": "0"}, "charges_stable_within_the_gap": {"HSE06": [1, 0, -1, -2], "screened hybrid": [1, 0, -1, -2]}, "charge_transition_levels": [{"transition": "(+2/+1)", "from_the_vacuum_eV": {"HSE06": -5.53, "screened hybrid": -5.48, "r²SCAN+rVV10": -5.51, "rev-vdW-DF2": -5.56, "r²SCAN+rVV10 with spin–orbit coupling": -5.49}, "above_the_valence_band_eV": {"HSE06": -0.31, "screened hybrid": -0.08, "r²SCAN+rVV10": -0.43, "rev-vdW-DF2": -0.48, "r²SCAN+rVV10 with spin–orbit coupling": -0.54}, "below_the_conduction_band_eV": {"HSE06": 1.88, "screened hybrid": 1.98, "r²SCAN+rVV10": 1.61, "rev-vdW-DF2": 1.59, "r²SCAN+rVV10 with spin–orbit coupling": 1.58}}, {"transition": "(+1/0)", "from_the_vacuum_eV": {"HSE06": -4.93, "screened hybrid": -4.89, "r²SCAN+rVV10": -4.95, "rev-vdW-DF2": -4.91, "r²SCAN+rVV10 with spin–orbit coupling": -4.92}, "above_the_valence_band_eV": {"HSE06": 0.28, "screened hybrid": 0.51, "r²SCAN+rVV10": 0.13, "rev-vdW-DF2": 0.17, "r²SCAN+rVV10 with spin–orbit coupling": 0.03}, "below_the_conduction_band_eV": {"HSE06": 1.29, "screened hybrid": 1.4, "r²SCAN+rVV10": 1.04, "rev-vdW-DF2": 0.94, "r²SCAN+rVV10 with spin–orbit coupling": 1.01}}, {"transition": "(0/-1)", "caution": "Some of these results are doubtful; see the notes after them.", "from_the_vacuum_eV": {"HSE06": -4.4, "screened hybrid": -4.35, "r²SCAN+rVV10": -4.43, "rev-vdW-DF2": -4.25, "r²SCAN+rVV10 with spin–orbit coupling": -4.41}, "above_the_valence_band_eV": {"HSE06": 0.81, "screened hybrid": 1.05, "r²SCAN+rVV10": 0.65, "rev-vdW-DF2": 0.83, "r²SCAN+rVV10 with spin–orbit coupling": 0.54}, "below_the_conduction_band_eV": {"HSE06": 0.76, "screened hybrid": 0.85, "r²SCAN+rVV10": 0.53, "rev-vdW-DF2": 0.28, "r²SCAN+rVV10 with spin–orbit coupling": 0.5}, "notes_on_the_results": {"caution": ["At the charge -1, r²SCAN+rVV10 has another shape or spin than HSE06, and rev-vdW-DF2 starts from that."]}}, {"transition": "(-1/-2)", "caution": "Some of these results are doubtful; see the notes after them.", "from_the_vacuum_eV": {"HSE06": -3.72, "screened hybrid": -3.86, "r²SCAN+rVV10": -3.79, "rev-vdW-DF2": -3.9, "r²SCAN+rVV10 with spin–orbit coupling": -3.77}, "above_the_valence_band_eV": {"HSE06": 1.5, "screened hybrid": 1.54, "r²SCAN+rVV10": 1.29, "rev-vdW-DF2": 1.18, "r²SCAN+rVV10 with spin–orbit coupling": 1.18}, "below_the_conduction_band_eV": {"HSE06": 0.07, "screened hybrid": 0.36, "r²SCAN+rVV10": -0.11, "rev-vdW-DF2": -0.07, "r²SCAN+rVV10 with spin–orbit coupling": -0.14}, "notes_on_the_results": {"caution": ["In HSE06 the perfect sheet's own level for trapped electrons is deeper than this one or within 0.2 eV of it, so in this step the defect holds them little better, if at all. At the charge -1, r²SCAN+rVV10 has another shape or spin than HSE06, and rev-vdW-DF2 starts from that."]}}], "agreement_of_the_methods": "HSE06, r²SCAN+rVV10 and rev-vdW-DF2 agree on the sign of the formation energy from the elements, and span 0.14 eV, or 3% of the largest. HSE06, screened hybrid, r²SCAN+rVV10 and rev-vdW-DF2 agree on its charge at mid-gap, though a level lies close to there. From the vacuum, the 4 functionals' (+2/+1) levels span 0.08 eV, or 5% of HSE06's gap. From the vacuum, the 4 functionals' (+1/0) levels span 0.06 eV, or 4% of HSE06's gap. From the vacuum, the 4 functionals' (0/-1) levels span 0.18 eV, or 11% of HSE06's gap. From the vacuum, the 4 functionals' (-1/-2) levels span 0.18 eV, or 11% of HSE06's gap.", "states": [{"charge": 2, "method": "HSE06", "net_spin_μB": 2, "structure": "One Te lies in the sheet's middle plane, bridging two atoms, with 2 Mo at 2.53 and 2.93 Å and 1 Zn at 2.66 Å. One Mo lies in the sheet's middle plane, in a hollow, with 2 Mo at 2.67 Å and 7 Te at 2.70 (×2), 2.72 (×2), 2.91 (×2) and 2.93 Å. One Zn lies 0.25 Å sideways from a site of Mo, with 5 Te at 2.66 and 2.70 (×4) Å. A site of Te is empty. A site of Te is empty. A site of Mo is empty, and around it Te–Te is 3.59 (×2) and 3.96 (×2) Å, against 3.51 and 3.57 Å in the perfect sheet. Of the host's atoms, these have drawn together: Mo–Mo from 3.51 to 3.06 Å.", "largest_moments_μB": ["Mo 0.52", "Mo 0.48", "Mo 0.26", "Te 0.25", "Te 0.25", "Mo -0.18", "Te 0.17"], "Bader_charges_e": ["Te -0.40", "Mo +0.65", "Zn +0.52"], "one_electron_levels_in_the_gap_eV": {"HSE06": ["0.78: up, empty, 65% on Mo, 33% on Te", "0.96: up, empty, 69% on Mo, 30% on Te", "1.31 (×2): up, empty, 66% on Mo, 34% on Te", "1.46 (×2): up, empty, 63% on Mo, 36% on Te", "0.61: down, empty, 81% on Te, 13% on Mo, 6% on Zn", "0.78: down, empty, 67% on Mo, 31% on Te", "0.86: down, empty, 68% on Mo, 29% on Te", "1.10: down, empty, 65% on Mo, 33% on Te", "1.40 (×2): down, empty, 70% on Mo, 30% on Te", "1.49: down, empty, 56% on Mo, 43% on Te"], "r²SCAN+rVV10 with spin–orbit coupling": ["0.24: empty", "0.34 (×2): empty", "0.38: empty", "0.51: empty", "0.60: empty", "0.76: empty", "0.82: empty", "0.89 (×2): empty", "0.93 (×2): empty", "1.01: empty"]}, "charge_correction_eV": 2.52, "nearest_atoms": ["Te 0.50 0.26 0.00", "Mo -2.12 1.57 0.00", "Zn 0.74 -2.39 0.00", "Mo 2.85 1.21 0.00", "Mo -2.44 4.21 0.00", "Mo -4.59 0.57 0.00", "Te 2.66 -3.17 -1.73", "Te 2.66 -3.17 1.73", "Te -1.04 -3.31 1.78", "Te -1.04 -3.31 -1.79", "Te -0.73 3.05 1.80", "Te -0.73 3.05 -1.79", "Te -2.74 -0.37 1.79", "Te -2.74 -0.37 -1.79", "Te -4.17 2.77 1.68", "Te -4.17 2.77 -1.68", "Mo -0.99 -5.38 0.00", "Te 4.34 -0.09 -1.82", "Te 4.34 -0.09 1.83", "Mo 2.69 -5.31 0.00", "Mo 4.49 -2.07 0.00", "Mo -2.88 -2.39 0.00", "Te 2.68 3.01 -1.92", "Te 2.68 3.01 1.93", "Mo 1.11 4.04 0.00"], "next_states_found": [{"higher_by_eV": {"HSE06": 0.02}, "net_spin_μB": 0, "structure": "One Te lies in the sheet's middle plane, bridging two atoms, with 2 Mo at 2.53 and 2.92 Å and 1 Zn at 2.66 Å. One Mo lies in the sheet's middle plane, in a hollow, with 2 Mo at 2.67 Å and 7 Te at 2.70 (×2), 2.72 (×2) and 2.91 (×3) Å. One Zn lies 0.23 Å sideways from a site of Mo, with 5 Te at 2.66 and 2.70 (×4) Å. A site of Te is empty. A site of Te is empty. A site of Mo is empty, and around it Te–Te is 3.59 (×2) and 3.96 (×2) Å, against 3.51 and 3.57 Å in the perfect sheet. Of the host's atoms, these have drawn together: Mo–Mo from 3.51 to 3.06 Å. Its moments are opposed (a broken-symmetry state), so this isn't a true gap between multiplets."}, {"higher_by_eV": {"HSE06": 0.17}, "net_spin_μB": 0, "structure": "One Te lies in the sheet's middle plane, bridging two atoms, with 2 Mo at 2.54 and 2.97 Å and 1 Zn at 2.69 Å. One Mo lies in the sheet's middle plane, in a hollow, with 2 Mo at 2.66 Å and 7 Te at 2.71 (×4), 2.92 (×2) and 2.97 Å. One Zn lies 0.23 Å along the normal and 0.30 Å sideways from a site of Mo, with 5 Te at 2.65, 2.69 (×2), 2.70 and 2.86 Å. A site of Te is empty. A site of Te is empty. A site of Mo is empty, and around it Te–Te is 3.59 (×2) and 3.96 (×2) Å, against 3.51 and 3.57 Å in the perfect sheet. Of the host's atoms, these have drawn together: Mo–Mo from 3.51 to 3.08 Å."}]}, {"charge": 1, "method": "HSE06", "net_spin_μB": 1, "structure": "One Te lies in the sheet's middle plane, bridging two atoms, with 2 Mo at 2.53 and 2.95 Å and 1 Zn at 2.72 Å. One Mo lies in the sheet's middle plane, in a hollow, with 2 Mo at 2.66 Å and 7 Te at 2.71 (×4), 2.92 (×2) and 2.95 Å. One Zn lies 0.33 Å sideways from a site of Mo, with 5 Te at 2.71 (×2) and 2.73 (×3) Å. A site of Te is empty. A site of Te is empty. A site of Mo is empty, and around it Te–Te is 3.59 (×2) and 3.96 (×2) Å, against 3.51 and 3.57 Å in the perfect sheet. Of the host's atoms, these have drawn together: Mo–Mo from 3.51 to 3.09 Å.", "largest_moments_μB": ["Mo 0.52", "Mo 0.47", "Mo 0.46", "Mo -0.31", "Mo -0.12", "Mo -0.11", "Mo 0.11"], "Bader_charges_e": ["Te -0.38", "Mo +0.66", "Zn +0.59"], "one_electron_levels_in_the_gap_eV": {"HSE06": ["0.25: up, filled, 80% on Te, 14% on Mo, 6% on Zn", "0.78: up, empty, 66% on Mo, 32% on Te", "1.02: up, empty, 67% on Mo, 31% on Te", "1.33 (×2): up, empty, 66% on Mo, 34% on Te", "1.47 (×2): up, empty, 62% on Mo, 37% on Te", "0.28: down, filled, 80% on Te, 14% on Mo, 6% on Zn", "0.82: down, empty, 69% on Mo, 30% on Te", "0.95: down, empty, 68% on Mo, 29% on Te", "1.19: down, empty, 65% on Mo, 33% on Te", "1.44 (×2): down, empty, 70% on Mo, 29% on Te", "1.55: down, empty, 55% on Mo, 44% on Te"], "r²SCAN+rVV10 with spin–orbit coupling": ["0.15: filled", "0.18: filled", "0.35: empty", "0.39: empty", "0.45: empty", "0.59: empty", "0.68: empty", "0.79: empty", "0.85: empty", "0.91 (×2): empty", "0.95: empty", "0.98: empty"]}, "charge_correction_eV": 0.62, "nearest_atoms": ["Te 0.49 0.23 0.00", "Mo -2.13 1.59 0.00", "Zn 0.81 -2.47 0.00", "Mo 2.81 1.24 0.00", "Mo -2.45 4.23 0.00", "Mo -4.61 0.60 0.00", "Te -0.75 3.05 1.79", "Te -0.75 3.06 -1.80", "Te 2.71 -3.14 -1.80", "Te 2.71 -3.14 1.81", "Te -2.77 -0.34 1.79", "Te -2.77 -0.34 -1.80", "Te -1.08 -3.24 1.81", "Te -1.08 -3.24 -1.82", "Te -4.18 2.80 1.68", "Te -4.18 2.80 -1.68", "Mo 2.68 -5.23 0.00", "Mo -1.00 -5.30 0.00", "Te 4.33 -0.08 1.81", "Te 4.33 -0.08 -1.81", "Mo 4.49 -2.08 0.00", "Te 2.67 3.03 1.93", "Te 2.67 3.03 -1.92", "Mo -2.90 -2.36 0.00", "Mo 1.08 4.05 0.00", "Te 0.86 -6.19 -1.77", "Te 0.86 -6.19 1.77"], "next_states_found": [{"higher_by_eV": {"HSE06": 0.46}, "net_spin_μB": 3, "structure": "One Zn lies 0.12 Å along the normal and 0.53 Å sideways from a site of Mo, with 5 Te at 2.69 (×2), 2.71 (×2) and 2.81 Å and 2 Mo at 3.19 Å. A site of Te is empty, and around it Mo–Mo is 3.67 Å, against 3.51 Å in the perfect sheet. The two sites are 2.71 Å apart."}]}, {"charge": 0, "method": "HSE06", "net_spin_μB": 2, "structure": "One Te lies in the sheet's middle plane, bridging two atoms, with 2 Mo at 2.54 and 2.93 Å and 1 Zn at 2.67 Å. One Mo lies in the sheet's middle plane, in a hollow, with 2 Mo at 2.67 Å and 7 Te at 2.71 (×4) and 2.92 (×3) Å. One Zn lies 0.32 Å sideways from a site of Mo, with 5 Te at 2.67, 2.71 (×2) and 2.74 (×2) Å. A site of Te is empty. A site of Te is empty. A site of Mo is empty, and around it Te–Te is 3.56, 3.60 and 3.96 (×2) Å, against 3.51 and 3.57 Å in the perfect sheet.", "largest_moments_μB": ["Mo 0.81", "Mo 0.51", "Mo 0.42", "Mo 0.28", "Mo 0.27", "Mo -0.21", "Mo -0.12"], "Bader_charges_e": ["Te -0.40", "Mo +0.66", "Zn +0.59"], "one_electron_levels_in_the_gap_eV": {"HSE06": ["0.25: up, filled, 79% on Te, 15% on Mo, 6% on Zn", "0.31: up, filled, 65% on Mo, 33% on Te", "0.98: up, empty, 66% on Mo, 32% on Te", "1.35: up, empty, 75% on Mo, 24% on Te", "1.42: up, empty, 59% on Mo, 40% on Te", "1.46: up, empty, 62% on Mo, 37% on Te", "1.50: up, empty, 57% on Mo, 43% on Te", "0.07: down, filled, 68% on Mo, 31% on Te", "0.28: down, filled, 79% on Te, 15% on Mo, 6% on Zn", "0.93: down, empty, 68% on Mo, 30% on Te", "1.13: down, empty, 71% on Mo, 26% on Te", "1.28: down, empty, 66% on Mo, 33% on Te", "1.48 (×2): down, empty, 72% on Mo, 29% on Te"], "r²SCAN+rVV10 with spin–orbit coupling": ["0.17 (×2): filled", "0.20: filled", "0.48: empty", "0.58 (×2): empty", "0.79: empty", "0.86: empty", "0.91 (×2): empty", "0.95: empty"]}, "nearest_atoms": ["Te 0.46 0.20 0.00", "Mo -2.13 1.57 0.00", "Zn 0.80 -2.45 0.01", "Mo 2.78 1.22 0.00", "Mo -4.61 0.60 0.00", "Mo -2.45 4.22 0.00", "Te -0.73 3.05 1.78", "Te -0.73 3.05 -1.78", "Te 2.71 -3.12 1.81", "Te 2.70 -3.11 -1.80", "Te -2.78 -0.34 1.80", "Te -2.78 -0.34 -1.80", "Te -1.09 -3.24 1.82", "Te -1.09 -3.24 -1.82", "Te -4.18 2.80 1.68", "Te -4.18 2.80 -1.68", "Mo 2.68 -5.20 0.00", "Mo -0.99 -5.27 0.00", "Te 4.36 -0.05 1.79", "Te 4.36 -0.05 -1.80", "Mo 4.47 -2.07 0.00", "Te 2.71 3.05 1.89", "Te 2.71 3.06 -1.90", "Mo -2.89 -2.36 0.00", "Mo 1.08 4.06 0.00", "Te 0.87 -6.17 1.77", "Te 0.87 -6.17 -1.77"], "next_states_found": [{"higher_by_eV": {"HSE06": 0.02}, "net_spin_μB": 0, "structure": "One Te lies in the sheet's middle plane, bridging two atoms, with 2 Mo at 2.53 and 2.94 Å and 1 Zn at 2.68 Å. One Mo lies in the sheet's middle plane, in a hollow, with 2 Mo at 2.66 Å and 7 Te at 2.71 (×4), 2.92 (×2) and 2.94 Å. One Zn lies 0.31 Å sideways from a site of Mo, with 5 Te at 2.68, 2.70 (×2) and 2.74 (×2) Å. A site of Te is empty. A site of Te is empty. A site of Mo is empty, and around it Te–Te is 3.57, 3.60 and 3.96 (×2) Å, against 3.51 and 3.57 Å in the perfect sheet. Its moments are opposed (a broken-symmetry state), so this isn't a true gap between multiplets."}, {"higher_by_eV": {"HSE06": 0.09}, "net_spin_μB": 4, "structure": "One Te lies 1.79 Å inwards and 0.16 Å sideways from a site of Te, with 2 Mo at 2.57 Å and 1 Zn at 2.67 Å. One Zn lies 0.79 Å sideways from a site of Mo, with 5 Te at 2.67 and 2.70 (×4) Å and 2 Mo at 2.95 Å. A site of Te is empty, and around it Mo–Mo is 4.25 Å, against 3.51 Å in the perfect sheet. Of the host's atoms, these have drawn together: Mo–Mo from 3.51 to 3.12 Å (×2). Its moments are opposed (a broken-symmetry state), so this isn't a true gap between multiplets."}]}, {"charge": -1, "method": "HSE06", "net_spin_μB": 1, "structure": "One Te lies in the sheet's middle plane, bridging two atoms, with 2 Mo at 2.54 and 2.93 Å and 1 Zn at 2.71 Å. One Mo lies in the sheet's middle plane, in a hollow, with 2 Mo at 2.67 Å and 7 Te at 2.70 (×4) and 2.92 (×3) Å. One Zn lies 0.36 Å sideways from a site of Mo, with 5 Te at 2.69 (×2), 2.71 and 2.73 (×2) Å and 1 Mo at 3.30 Å. A site of Te is empty. A site of Te is empty. A site of Mo is empty, and around it Te–Te is 3.54, 3.59 and 3.96 (×2) Å, against 3.51 and 3.57 Å in the perfect sheet.", "largest_moments_μB": ["Mo 0.82", "Mo -0.76", "Mo 0.70", "Mo 0.29", "Mo 0.26", "Mo -0.24", "Mo 0.23"], "Bader_charges_e": ["Te -0.40", "Mo +0.67", "Zn +0.60"], "one_electron_levels_in_the_gap_eV": {"HSE06": ["0.19: up, filled, 68% on Mo, 30% on Te", "0.28: up, filled, 68% on Mo, 31% on Te", "0.37: up, filled, 79% on Te, 15% on Mo, 6% on Zn", "1.10: up, empty, 56% on Mo, 41% on Te", "1.41: up, empty, 75% on Mo, 24% on Te", "1.47 (×2): up, empty, 62% on Mo, 38% on Te", "1.55: up, empty, 56% on Mo, 44% on Te", "0.27: down, filled, 60% on Mo, 38% on Te", "0.30: down, filled, 79% on Te, 15% on Mo, 6% on Zn", "1.14: down, empty, 72% on Mo, 26% on Te", "1.38: down, empty, 71% on Mo, 29% on Te", "1.52: down, empty, 67% on Mo, 33% on Te"], "r²SCAN+rVV10 with spin–orbit coupling": ["0.08: filled", "0.17 (×2): filled", "0.19: filled", "0.47: empty", "0.73: empty", "0.83: empty", "1.00 (×2): empty", "1.04: empty"]}, "charge_correction_eV": 0.64, "nearest_atoms": ["Te 0.45 0.19 0.00", "Mo -2.13 1.59 0.00", "Zn 0.83 -2.49 0.00", "Mo 2.75 1.26 0.00", "Mo -4.61 0.62 0.00", "Mo -2.45 4.23 0.00", "Te 2.71 -3.12 1.82", "Te 2.71 -3.12 -1.82", "Te -0.72 3.06 1.77", "Te -0.72 3.06 -1.77", "Te -2.78 -0.33 1.79", "Te -2.78 -0.33 -1.79", "Te -1.08 -3.22 1.82", "Te -1.07 -3.22 -1.81", "Te -4.18 2.81 1.68", "Te -4.18 2.81 -1.68", "Mo -1.00 -5.25 0.00", "Mo 2.71 -5.22 0.00", "Te 4.33 -0.05 -1.77", "Te 4.33 -0.05 1.77", "Mo 4.48 -2.10 0.00", "Te 2.71 3.07 1.91", "Te 2.71 3.07 -1.91", "Mo -2.90 -2.36 0.00", "Mo 1.09 4.08 0.00", "Te 0.86 -6.15 1.76", "Te 0.86 -6.15 -1.76"], "next_states_found": [{"higher_by_eV": {"HSE06": 0.02}, "net_spin_μB": 3, "structure": "One Te lies in the sheet's middle plane, bridging two atoms, with 2 Mo at 2.53 and 2.92 Å and 1 Zn at 2.70 Å. One Mo lies in the sheet's middle plane, in a hollow, with 2 Mo at 2.66 Å and 7 Te at 2.70 (×4) and 2.92 (×3) Å. One Zn lies 0.34 Å sideways from a site of Mo, with 5 Te at 2.71 (×3) and 2.73 (×2) Å. A site of Te is empty. A site of Te is empty. A site of Mo is empty, and around it Te–Te is 3.55, 3.58 and 3.95 (×2) Å, against 3.51 and 3.57 Å in the perfect sheet."}, {"higher_by_eV": {"HSE06": 0.06}, "net_spin_μB": 3, "structure": "One Te lies 1.79 Å inwards and 0.19 Å sideways from a site of Te, with 2 Mo at 2.57 Å and 1 Zn at 2.74 Å. One Zn lies 0.90 Å sideways from a site of Mo, with 5 Te at 2.69 (×4) and 2.74 Å and 2 Mo at 2.83 Å. A site of Te is empty, and around it Mo–Mo is 4.13 Å, against 3.51 Å in the perfect sheet. Of the host's atoms, these have drawn together: Mo–Mo from 3.51 to 3.12 Å (×2). Its moments are opposed (a broken-symmetry state), so this isn't a true gap between multiplets."}]}, {"charge": -2, "method": "HSE06", "net_spin_μB": 2, "structure": "One Te lies 1.79 Å inwards and 0.20 Å sideways from a site of Te, with 2 Mo at 2.56 and 2.58 Å and 1 Zn at 2.72 Å. One Zn lies 0.90 Å sideways from a site of Mo, with 5 Te at 2.69 (×4) and 2.72 Å and 2 Mo at 2.87 Å. A site of Te is empty, and around it Mo–Mo is 4.13 Å, against 3.51 Å in the perfect sheet. Of the host's atoms, these have drawn together: Mo–Mo from 3.51 to 3.11 Å.", "largest_moments_μB": ["Mo 1.39", "Mo 1.21", "Mo -0.61", "Mo 0.57", "Mo -0.46", "Mo -0.33", "Mo 0.24"], "Bader_charges_e": ["Te -0.34", "Zn +0.51"], "one_electron_levels_in_the_gap_eV": {"HSE06": ["0.16: up, filled, 66% on Mo, 31% on Te", "0.27: up, filled, 65% on Mo, 34% on Te", "0.37: up, filled, 79% on Te, 16% on Mo, 5% on Zn", "1.23: up, empty, 56% on Mo, 41% on Te", "1.51: up, empty, 65% on Mo, 35% on Te", "0.24: down, filled, 66% on Mo, 32% on Te", "0.28: down, filled, 79% on Te, 16% on Mo, 5% on Zn", "0.41: down, filled, 57% on Mo, 38% on Te", "1.25: down, empty, 72% on Mo, 27% on Te"], "r²SCAN+rVV10 with spin–orbit coupling": ["0.11: filled", "0.22 (×3): filled", "0.26: filled", "0.34: filled", "0.66: empty", "0.97: empty"]}, "charge_correction_eV": 2.57, "nearest_atoms": ["Te 0.00 0.58 0.00", "Zn 0.00 -2.14 0.00", "Mo 2.08 2.07 0.00", "Mo -2.05 2.14 0.00", "Te 1.93 -2.27 1.84", "Te 1.93 -2.27 -1.84", "Te -1.97 -2.30 1.84", "Te -1.97 -2.30 -1.84", "Mo -1.84 -4.35 0.00", "Mo 1.84 -4.35 0.00", "Te -3.53 0.72 1.78", "Te -3.53 0.72 -1.78", "Te 1.76 3.88 1.89", "Te 1.76 3.88 -1.89", "Te 3.57 0.74 1.82", "Te 3.57 0.74 -1.82", "Te -1.75 3.90 1.92", "Te -1.75 3.90 -1.92", "Te 0.00 -5.28 1.77", "Te 0.00 -5.28 -1.77", "Mo 3.70 -1.28 0.00", "Mo -3.72 -1.34 0.00", "Mo -0.01 4.74 0.00"], "next_states_found": [{"higher_by_eV": {"HSE06": 0.02}, "net_spin_μB": 0, "structure": "One Te lies 1.78 Å inwards and 0.19 Å sideways from a site of Te, with 2 Mo at 2.57 Å and 1 Zn at 2.67 Å. One Zn lies 0.84 Å sideways from a site of Mo, with 5 Te at 2.68 Å and 2 Mo at 3.00 Å. A site of Te is empty, and around it Mo–Mo is 4.21 Å, against 3.51 Å in the perfect sheet. Of the host's atoms, these have drawn together: Mo–Mo from 3.51 to 3.16 Å. Its moments are opposed (a broken-symmetry state), so this isn't a true gap between multiplets."}, {"higher_by_eV": {"HSE06": 0.09}, "net_spin_μB": 2, "structure": "One Te lies in the sheet's middle plane, bridging two atoms, with 2 Mo at 2.53 and 2.93 Å and 1 Zn at 2.73 Å. One Mo lies in the sheet's middle plane, in a hollow, with 2 Mo at 2.66 Å and 7 Te at 2.70 (×4) and 2.92 (×3) Å. One Zn lies 0.38 Å sideways from a site of Mo, with 5 Te at 2.69 (×2), 2.71 (×2) and 2.73 Å. A site of Te is empty. A site of Te is empty. A site of Mo is empty, and around it Te–Te is 3.54, 3.57 and 3.96 (×2) Å, against 3.51 and 3.57 Å in the perfect sheet. Its moments are opposed (a broken-symmetry state), so this isn't a true gap between multiplets."}]}], "lowest_neutral_shapes_of_the_search": [{"method": "r²SCAN+rVV10, roughly, in the small cell", "above_the_lowest_eV": 0.0, "net_spin_μB": 4, "structure": "One Te lies 1.79 Å inwards and 0.22 Å sideways from a site of Te, with 2 Mo at 2.56 and 2.60 Å and 1 Zn at 2.67 Å. One Zn lies 0.85 Å sideways from a site of Mo, with 5 Te at 2.67 (×2) and 2.69 (×3) Å and 2 Mo at 2.91 Å. A site of Te is empty, and around it Mo–Mo is 4.20 Å, against 3.54 Å in the perfect sheet. Of the host's atoms, these have drawn together: Mo–Mo from 3.54 to 3.16 Å (×2)."}, {"method": "r²SCAN+rVV10, roughly, in the small cell", "above_the_lowest_eV": 0.03, "net_spin_μB": 2, "structure": "One Te lies in the sheet's middle plane, bridging two atoms, with 2 Mo at 2.54 and 3.07 Å and 1 Zn at 2.71 Å. One Mo lies in the sheet's middle plane, in a hollow, with 2 Mo at 2.63 and 2.69 Å and 7 Te at 2.70 (×2), 2.73 (×2), 2.95 (×2) and 3.07 Å. One Zn lies 0.45 Å sideways from a site of Mo, with 5 Te at 2.70 Å and 2 Mo at 3.17 Å. A site of Te is empty. A site of Te is empty. A site of Mo is empty, and around it Te–Te is 3.65, 3.72 and 3.91 (×2) Å, against 3.54 and 3.59 Å in the perfect sheet."}, {"method": "r²SCAN+rVV10, roughly, in the small cell", "above_the_lowest_eV": 0.04, "net_spin_μB": 0, "structure": "One Te lies 1.36 Å sideways from a site of Mo, with 2 Mo at 2.54 Å and 1 Zn at 2.60 Å. From it, that site's other neighbours are 4 Te at 3.65 Å. One Zn lies 1.23 Å sideways from a site of Mo, with 5 Te at 2.60 and 2.72 (×4) Å and 2 Mo at 2.66 Å. A site of Te is empty, and around it Mo–Mo is 3.03 Å, against 3.54 Å in the perfect sheet. A site of Te is empty, and around it Mo–Mo is 3.03 Å, against 3.54 Å in the perfect sheet. Of the host's atoms, these have drawn together: Mo–Mo from 3.54 to 3.03 Å, Mo–Mo from 3.54 to 3.11 Å and Mo–Mo from 3.54 to 3.15 Å."}, {"method": "r²SCAN+rVV10, roughly, in the small cell", "above_the_lowest_eV": 0.27, "net_spin_μB": 2, "structure": "One Zn lies 0.08 Å along the normal and 0.67 Å sideways from a site of Mo, with 5 Te at 2.67 (×2), 2.69, 2.73 and 2.80 Å and 2 Mo at 3.06 and 3.08 Å. A site of Te is empty, and around it Mo–Mo is 3.68 Å, against 3.54 Å in the perfect sheet. The two sites are 2.72 Å apart."}], "run_times": ["r²SCAN+rVV10 single point in our DFT code (36 atoms): 14 s on 4 vCPUs (AMD EPYC).", "r²SCAN+rVV10 rough relaxations of the search, up to eight in turn, in our DFT code, 30 runs (35 atoms): 48 to 1,471 s each on 4 vCPUs (AMD EPYC 9755).", "relaxations with a learned potential, and not DFT (35 atoms): 3 s on one shared H100.", "r²SCAN+rVV10 single point in our DFT code, 7 runs (107 to 108 atoms): 43 to 267 s each on 16 vCPUs (AMD EPYC, AMD EPYC 9755, Intel Xeon 6975P-C).", "r²SCAN+rVV10 relaxation in our DFT code, 24 runs (107 atoms): 230 to 1,122 s each on 16 vCPUs (AMD EPYC 9755, Intel Xeon 6975P-C, Intel Xeon Platinum 8259CL).", "HSE06 single point in our DFT code (108 atoms): 14 s on one H100.", "HSE06 relaxation in our DFT code, 21 runs (107 atoms): 19 to 50 s each on one H100.", "HSE06 search for a lower electronic state in our DFT code, 9 runs (107 atoms): 52 to 152 s each on one H100.", "r²SCAN+rVV10 search for a lower electronic state in our DFT code, 8 runs (107 atoms): 688 to 2,006 s each on 16 vCPUs (AMD EPYC 9755).", "screened hybrid single point in our DFT code (108 atoms): 31 s on one H200.", "screened hybrid single point with a search for a lower electronic state in our DFT code, 5 runs (107 atoms): 167 to 185 s each on one H100.", "rev-vdW-DF2 single point in our DFT code (108 atoms): 26 s on 16 vCPUs (AMD EPYC).", "rev-vdW-DF2 relaxation with a search for a lower electronic state in our DFT code, 5 runs (107 atoms): 346 to 587 s each on 16 vCPUs (AMD EPYC 9755, Intel Xeon 6975P-C).", "r²SCAN+rVV10 spin–orbit single point in our DFT code (108 atoms): 15 s on one H200.", "r²SCAN+rVV10 spin–orbit single point with a search for a lower electronic state in our DFT code, 5 runs (107 atoms): 62 to 72 s each on one H100."]}